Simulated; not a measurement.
{"formula": "Na2MnIn2O6", "space_group": "C2/m", "property": "magnetic ground state among collinear orders", "method": {"name": "r²SCAN+U (U = 1.7 eV on Mn)", "program": "dft", "known_error": "On oxides and halides with a U in our tests, it told rightly whether a magnet has a net moment or is an antiferromagnet in 158 of 184, missed measured ordered moments by 0.3 μB on average, and gave an order to 10 of 11 that really have none. Its competing phases and elements may have used any of our builds. Put on one zero, their energies agreed within 0.13 meV per atom in nine of ten, but about one magnetic run in fifty ended in another state."}, "notes": ["The moments are spins alone, and a site's is that within a sphere whose radius is about 0.4 of its atom's shortest bond.", "A label such as O1 counts that element's sites, in the structure's order.", "In our tests on oxides, the gap in r²SCAN with a U missed measured ones by 0.5 eV on average, and was about as often too wide as too narrow."], "caution": "Some of these results are doubtful; see the notes after them.", "values": {"magnetic_order": "antiferromagnetic", "kind_of_order_is_decided_in_this_method": true, "net_moment_μB_per_formula_unit": 0.0, "site_moments_μB": {"Mn": [2.73, -2.73], "O1": [0.03, -0.03], "O2": [0.03, -0.03]}, "list_of_orders": [{"order": "the ground state's order (spins opposed in half of the Mn–Mn pairs at 5.39 Å and none at 5.75 Å)", "energy_meV_per_magnetic_atom": -3.9}, {"order": "spins opposed in all of the Mn–Mn pairs at 5.39 Å and all at 5.75 Å", "energy_meV_per_magnetic_atom": -3.8}, {"order": "spins opposed in half of the Mn–Mn pairs at 5.39 Å and all at 5.75 Å", "energy_meV_per_magnetic_atom": -3.8}, {"order": "spins opposed in all of the Mn–Mn pairs at 5.39 Å and none at 5.75 Å", "energy_meV_per_magnetic_atom": -3.7}, {"order": "parallel spins", "energy_meV_per_magnetic_atom": 0}]}, "structure": {"cell": {"a": 5.448, "b": 9.307, "c": 5.754, "beta": 107.08}, "sites": [["Na", "4g", 0, 0.1609, 0], ["Mn", "2c", 0, 0, 0.5], ["In", "4h", 0, 0.3357, 0.5], ["O", "4i", 0.2338, 0, 0.3064], ["O", "8j", 0.2089, 0.1531, 0.6954]], "relaxed_in": "r²SCAN+U (U = 1.7 eV on Mn)", "starting_structure": "a calculated one from the Alexandria database"}, "ground_state": {"method": "r²SCAN+U", "program": "dft", "energy_above_hull_meV_per_atom": 56}, "notes_on_the_results": {"notes": ["By their coarse meshes of k-points, the list's energies can be several meV off.", "Spins are opposed in half of the Mn–Mn pairs at 5.39 Å and in all at 5.45 Å. The spins form alternating (110) layers, 4.5 Å apart.", "This is the lowest state found from seven collinear starts. The list's distances and energies, per Mn, are from rougher runs with fewer k-points, on the structure relaxed from parallel spins. With the full k-points, and relaxed only where that promised a gain, this state lies 3.9 meV per Mn below parallel spins. Relaxing this order promised next to no gain, so its structure is the one to which the parallel start relaxed. The list leaves out further states, from +0.2 up."]}}